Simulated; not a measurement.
{"formula": "Li8Bi2PdO10", "space_group": "C2/m", "property": "relaxed structure and formation energy", "method": {"name": "r²SCAN", "program": "dft", "known_error": "On oxides and halides in our tests, it missed measured formation enthalpies by 0.07 eV per atom and volumes by 1% on average. Its competing phases and elements may have used any of our builds. Put on one zero, their energies agreed within 0.13 meV per atom in nine of ten, but about one magnetic run in fifty ended in another state."}, "notes": ["The values with spin–orbit coupling rest on a further run, with no atom moved. All the others leave it out. In our tests on four compounds of Pb, formation energies lay 0.12 eV per atom below measured enthalpies on average without the coupling, and 0.03 below with it.", "The hull is built from a list of measured and predicted phases of these elements, in the same method. Most of those were relaxed by a learned potential and then loosely by DFT, which in a few left the potential's cell as it was.", "In our tests the cohesive energies of 22 transition metals missed by 0.4 eV per atom on average, and a compound carries its elements' errors in proportion.", "Without spin–orbit coupling, which lowers free atoms of Tl, Pb, Bi and Po, the cohesive energy is too high.", "A label such as Li1 counts that element's sites, in the structure's order.", "Our list of phases has no other structure of this formula, so none was compared.", "In our tests on compounds of Rh, Ir, Pd, Pt or Au with oxygen or a halogen, the gap in r²SCAN was typically 30 to 50% narrower than HSE06's, which may itself be too wide."], "values": {"formation_energy_eV_per_atom": -1.649, "energy_above_hull_meV_per_atom": 0, "cohesive_energy_eV_per_atom": 4.02, "band_gap_eV": 1.5, "gap_is_direct": false, "least_direct_gap_eV": 1.55, "density_g_per_cm3": 5.68, "volume_Å3_per_atom": 10.3, "magnetic_order": "none", "formation_energy_with_spin_orbit_eV_per_atom": -1.606, "band_gap_with_spin_orbit_eV": 1.48, "least_direct_gap_with_spin_orbit_eV": 1.55, "dimensions_of_bonding": 3, "is_polar": false, "nearest_neighbours_Å": {"Li–O": 1.98, "Pd–O": 2.0, "Bi–O": 2.03}, "neighbours": {"Li1": "6 O (4 at 1.98 to 2.13 and 2 at 2.38 to 2.55 Å) [LiO₆ octahedron, uneven bonds, angles 81 to 99°]", "Li2 and Li4": "5 O at 1.98 to 2.29 Å [LiO₅ square pyramid]", "Li3": "6 O at 2.05 to 2.40 Å [LiO₆ octahedron, uneven bonds, angles 85 to 100°]", "Bi": "6 O at 2.03 to 2.17 Å [BiO₆ octahedron, angles 80 to 96°]", "Pd": "4 O (2 at 2.00 and 2 at 2.03 Å) [PdO₄ square, angles 87 to 93°]", "O1": "4 Li (1 at 2.00, 2 at 2.14 and 1 at 2.55 Å), 1 Pd at 2.00 Å and 1 Bi at 2.14 Å", "O2": "5 Li at 1.98 to 2.36 Å and 1 Bi at 2.03 Å", "O3": "1 Pd at 2.03 Å, 4 Li (2 at 2.14, 1 at 2.16 and 1 at 2.29 Å) and 1 Bi at 2.17 Å", "O4": "4 Li at 2.08 to 2.40 Å and 2 Bi at 2.12 Å", "O5": "5 Li at 1.98 to 2.13 Å and 1 Bi at 2.04 Å"}, "shortest_distances_of_other_pairs_Å": {"Li–Li": 2.58, "Li–Pd": 2.85, "Li–Bi": 2.97, "Bi–Pd": 3.12}, "lowest_mixture_of_other_formulas": [{"formula": "Li3BiO4", "space_group": "P4_2/mnm", "share_of_atoms": 0.381, "formation_energy_eV_per_atom": -1.675, "structure_is_from": "the Materials Project"}, {"formula": "Li3BiO3", "space_group": "P-1", "share_of_atoms": 0.333, "formation_energy_eV_per_atom": -1.79, "structure_is_from": "the Materials Project"}, {"formula": "Li2PdO3", "space_group": "C2/m", "share_of_atoms": 0.286, "formation_energy_eV_per_atom": -1.443, "structure_is_from": "the Materials Project"}], "energy_above_that_mixture_meV_per_atom": -2}, "measured": ["Measured at an unlisted temperature: a = 9.731 Å, b = 4.204 Å, c = 11.066 Å and β = 105.78° (European Journal of Solid State Inorganic Chemistry 30, 689, 1993; COD 1000111). The relaxed volume is 0.7% smaller. In the measured cell, the relaxed fractional coordinates put every atom within 0.23 Å of its measured place. One Li atom's nearest neighbours in the measured crystal include O at 2.01 Å, and in the relaxed one those two lie 2.29 Å apart, while another O has come from 2.37 to 2.08 Å.", "Measured: volume 10.37 Å³/atom (diffraction)."], "structure": {"cell": {"a": 9.665, "b": 4.212, "c": 11.031, "beta": 105.58}, "sites": [["Li", "4i", 0.0831, 0, 0.613], ["Li", "4i", 0.2484, 0, 0.907], ["Li", "4i", 0.3798, 0, 0.5391], ["Li", "4i", 0.4513, 0, 0.1972], ["Bi", "4i", 0.1834, 0, 0.2804], ["Pd", "2a", 0, 0, 0], ["O", "4i", 0.0362, 0, 0.8299], ["O", "4i", 0.1293, 0, 0.4463], ["O", "4i", 0.2121, 0, 0.0917], ["O", "4i", 0.326, 0, 0.7389], ["O", "4i", 0.4002, 0, 0.3592]], "relaxed_in": "r²SCAN", "before_relaxation": {"source": "a measured one from the Crystallography Open Database", "space_group": "C2/m", "cell": {"a": 9.731, "b": 4.204, "c": 11.066, "beta": 105.78}, "sites": [["Li", "4i", 0.0805, 0, 0.613], ["Li", "4i", 0.2651, 0, 0.9168], ["Li", "4i", 0.3918, 0, 0.5246], ["Li", "4i", 0.4298, 0, 0.1882], ["Bi", "4i", 0.1819, 0, 0.2787], ["Pd", "2a", 0, 0, 0], ["O", "4i", 0.0392, 0, 0.8371], ["O", "4i", 0.1259, 0, 0.4491], ["O", "4i", 0.2237, 0, 0.0896], ["O", "4i", 0.3179, 0, 0.7372], ["O", "4i", 0.404, 0, 0.3658]]}}, "notes_on_the_results": {"notes": ["DFT reaches this structure both by itself and after a learned potential has taken the relaxation's first steps. No distortion of lower symmetry was looked for, except any that an order of spins or orbitals brings, so the crystal may be unstable against one.", "Through its 5 to 6 O, each Li shares edges with 5 to 9 Li, 2 to 3 Bi and 0 to 1 Pd, and corners with 4 to 6 Li (Li–O–Li 95 to 174°), 0 to 2 Bi and 0 to 3 Pd. Through its 6 O, Bi shares edges with 11 Li and 1 Pd, and corners with 4 Li and 2 Bi (Bi–O–Bi 169°). Through its 4 O, Pd shares edges with 2 Li and 2 Bi, and corners with 12 Li.", "The formation energy is relative to bcc Li, rhombohedral Bi, fcc Pd (ferromagnetic in r²SCAN, unlike the real metal; the moments lower that metal by about 10 meV per Pd atom) and O₂ molecules.", "The relaxed crystal is itself among the listed phases, one from the Materials Project, and the Materials Project or the COD lists a sample in its space group.", "No moments survive from a start with parallel spins.", "The band gap is indirect, from a point near k = (1, 0.38, 0) to Γ. The least direct gap lies at Γ. Here k is in the reciprocal axes of the conventional cell."]}, "run_times": {"relaxation_and_ground_state": ["r²SCAN single point, 3 runs (21 atoms): from 9 s (36 k-points) to 16 s (48 k-points, spin-polarised) on 4 vCPUs (AMD EPYC), summing to 40 s.", "r²SCAN single point (21 atoms, 200 k-points): 9 s on 16 vCPUs (AMD EPYC).", "r²SCAN relaxation, 2 runs (21 atoms, 6 steps): 7 s (36 k-points) and 10 s (48 k-points) on 16 vCPUs (AMD EPYC).", "r²SCAN single point with band energies (21 atoms, 48 k-points, bands at 103 k-points): 12 s on 16 vCPUs (AMD EPYC).", "r²SCAN single point with band energies, 2 runs (21 atoms, 48 k-points): 10 s (bands at 13 k-points) and 12 s (bands at 15 k-points) on 4 vCPUs (AMD EPYC).", "r²SCAN+SOC single point with band energies (21 atoms, 36 k-points, bands at 12 k-points): 13 s on 16 vCPUs (Intel Xeon).", "Together these used 18 vCPU-minutes."]}}